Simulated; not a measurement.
{"formula": "Sc2SiP", "space_group": "Cmcm", "property": "plasma frequency and Fermi velocity", "method": {"name": "r²SCAN", "program": "The DFT code and BoltzTraP2 26.3.1", "known_error": "In our tests on 28 metals, its plasma frequencies missed the measured ones by 13% in the median and were mostly too high, most of all in the magnets Fe and FeSn, at 1.7 and 2.6 times the measured."}, "notes": ["BoltzTraP2 interpolated the bands from 624 irreducible k-points. The sums over the Fermi surface are at 300 K, without spin–orbit coupling. The plasma frequency is Drude's, unscreened. All electrons are taken to have one mean free path λ, which isn't calculated. Correlations that make electrons heavier are left out."], "structure": {"cell": {"a": 3.897, "b": 20.636, "c": 3.7}, "sites": [["Sc", "4c", 0, 0.0653, 0.25], ["Sc", "4c", 0, 0.3139, 0.25], ["Si", "4c", 0, 0.4609, 0.25], ["P", "4c", 0, 0.1877, 0.25]], "relaxed_in": "r²SCAN", "starting_structure": "a calculated one from the Alexandria database"}, "values": {"plasma_frequency_eV": 3.04, "rms_fermi_velocity_1e5_m_per_s": 4.67, "resistivity_times_mean_free_path_1e-16_ohm_m2": 25.8, "lowest_plasma_frequency_eV": 2.42, "highest_plasma_frequency_eV": 3.84, "resistivity_times_mean_free_path_along_best_axis_1e-16_ohm_m2": 15.5, "resistivity_times_mean_free_path_along_worst_axis_1e-16_ohm_m2": 38.9}, "ground_state": {"method": "r²SCAN", "program": "dft", "energy_above_hull_meV_per_atom": 16, "magnetic_order": "none"}, "notes_on_the_results": {"notes": ["The plasma frequency is 3.84 eV along c, 2.68 along a and 2.42 along b, with a root mean square of 3.04. On their own k-mesh, these sums have 0.30 states per eV and atom at the Fermi level.", "The resistivity times λ is 15.5 × 10⁻¹⁶ Ω m² along c, 38.3 along a and 38.9 along b, with a harmonic mean of 25.8."]}, "run_times": {"this_property": ["r²SCAN single point with band energies (8 atoms, 280 k-points, bands at 102 k-points): 14 s on 4 vCPUs (AMD EPYC).", "r²SCAN single point with band energies, 4 runs (8 atoms, 280 k-points): from 10 s (bands at 320 k-points) to 12 s (bands at 265 k-points) on 16 vCPUs, summing to 43 s.", "BoltzTraP2, band interpolation and Boltzmann transport, 3 runs (8 atoms, 4 bands): from 3 s (102 irreducible k-points) to 4 s (624 irreducible k-points) on 4 vCPUs (AMD EPYC), summing to 10 s.", "Together these used 13 vCPU-minutes."]}}